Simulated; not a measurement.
{"formula": "Cs4NiP2S8", "space_group": "P-1", "property": "electric field gradients and quadrupole couplings", "method": {"name": "r²SCAN+rVV10", "program": "our DFT code", "known_error": "In our tests on 74 crystals, 83 quadrupole couplings of various elements lay typically 10% from the measured ones, and within 25% four times in five, though small ones can be far off."}, "notes": ["The gradients are for atoms at rest. Vzz is the tensor's principal value of largest size. A coupling is the size of eQVzz/h, for the isotope's tabulated quadrupole moment Q (Stone, IAEA, INDC(NDS)-0833, 2021). A site's number counts its element's sites in the structure's order.", "The gradient at Ni is less sure than the known error says. In our repeats of gradients over 0.3 × 10²¹ V/m² that passed our other checks, our DFT code's and VASP's sizes differed by over a quarter at 17 of 48 sites of Ni and 12 of 44 of Ir, against 4% of all others.", "The remaining notes are on the crystal's structure and ground state.", "The gap in r²SCAN+rVV10 is typically 20 to 30% too narrow, by our tests."], "caution": "Some of these results are doubtful; see the notes after them.", "structure": {"cell": {"a": 6.963, "b": 7.176, "c": 9.4, "alpha": 87.2, "beta": 72.22, "gamma": 83.56}, "sites": [["Cs", "2i", 0.2924, 0.2994, 0.1289], ["Cs", "2i", 0.2989, 0.7534, 0.4724], ["Ni", "1a", 0, 0, 0], ["P", "2i", 0.1512, 0.2529, 0.7368], ["S", "2i", 0.1408, 0.8071, 0.1386], ["S", "2i", 0.2018, 0.2469, 0.5145], ["S", "2i", 0.2273, 0.491, 0.7987], ["S", "2i", 0.2875, 0.015, 0.8194]], "relaxed_in": "r²SCAN+rVV10", "starting_structure": "a guess, made by putting other elements into another crystal's structure, and relaxing or resizing it with learned potentials"}, "values": {"sites": {"Cs1": {"Vzz_1e21_V_per_m2": -5.58, "asymmetry": 0.94, "isotope": "133Cs", "quadrupole_coupling_size_MHz": 0.463, "highest_NQR_line_MHz": 0.09}, "Cs2": {"Vzz_1e21_V_per_m2": 4.23, "asymmetry": 0.77, "isotope": "133Cs", "quadrupole_coupling_size_MHz": 0.351, "highest_NQR_line_MHz": 0.07}, "Ni": {"Vzz_1e21_V_per_m2": -17.9, "asymmetry": 0.03, "isotope": "61Ni", "quadrupole_coupling_size_MHz": 70.1, "highest_NQR_line_MHz": 35.0}, "P": {"Vzz_1e21_V_per_m2": 2.23, "asymmetry": 0.98}, "S1": {"Vzz_1e21_V_per_m2": 15.7, "asymmetry": 0.96, "Vzz_axis": "at 14° to its shortest bond (to P)", "isotope": "33S", "quadrupole_coupling_size_MHz": 26.3, "highest_NQR_line_MHz": 15.0}, "S2": {"Vzz_1e21_V_per_m2": 17.9, "asymmetry": 0.22, "Vzz_axis": "towards a neighbouring P", "isotope": "33S", "quadrupole_coupling_size_MHz": 30.1, "highest_NQR_line_MHz": 15.2}, "S3": {"Vzz_1e21_V_per_m2": 19.0, "asymmetry": 0.25, "Vzz_axis": "towards a neighbouring P", "isotope": "33S", "quadrupole_coupling_size_MHz": 31.9, "highest_NQR_line_MHz": 16.1}, "S4": {"Vzz_1e21_V_per_m2": 15.2, "asymmetry": 0.96, "Vzz_axis": "at 14° to its shortest bond (to P)", "isotope": "33S", "quadrupole_coupling_size_MHz": 25.5, "highest_NQR_line_MHz": 14.6}}}, "ground_state": {"method": "r²SCAN+rVV10", "program": "our DFT code", "energy_above_hull_meV_per_atom": 0, "magnetic_order": "none"}, "notes_on_the_results": {"notes": ["By Löwdin's projections, S1's p orbital along the axis of Vzz holds 1.22 electrons, and the two across it 1.67 each on average; S2's p orbital along the axis of Vzz holds 1.19 electrons, and the two across it 1.70 each on average; S3's p orbital along the axis of Vzz holds 1.17 electrons, and the two across it 1.70 each on average. These counts move charge from anions to cations, so they compare only between sites with like neighbours, and to about 0.03 electron. In our tests such counts followed large changes of a gradient, but not always those of about 10%.", "Where the asymmetry is near 1, Vzz's sign and axis say little."]}, "run_times": {"this_property": ["Our DFT code, r²SCAN+rVV10 single point with electric field gradients (15 atoms, 112 k-points): 15 s on 16 vCPUs (AMD EPYC).", "Our DFT code, r²SCAN+rVV10 single point (15 atoms, 112 k-points): 21 s on 16 vCPUs (AMD EPYC).", "Together these used 9.6 vCPU-minutes."]}}